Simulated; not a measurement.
{"formula": "AgCO2", "space_group": "P2_1/c", "property": "shifts of the vibrations at Γ with pressure", "method": {"name": "harmonic modes at Γ, from force constants by perturbation theory in r²SCAN, in cells with 2% less and more volume, with the shape and atoms relaxed", "program": "The DFT code, with our own scripts for the modes and their slopes", "known_error": "In our tests on 14 insulators without moments, half of 62 measured slopes, all under 10 cm⁻¹ per GPa, were met within 0.4, and nine in ten within 1.1."}, "notes": ["A Grüneisen parameter is −d ln ν/d ln V, and a slope is that times the frequency over the bulk modulus, both at zero pressure and 0 K.", "Under 50 cm⁻¹ neither a Grüneisen parameter nor a slope counts as a value, since a small error in the forces can change them much.", "In our tests, two codes' Grüneisen parameters differed by up to 0.15 for lines above 170 cm⁻¹, and mostly by up to 0.4 for those from 90 to 150, and none under 90 was compared. For a line near 90 cm⁻¹ that pressure softens fast, they were −5.9 and −4.4.", "Polar modes are taken at their transverse frequencies.", "The cell's angles change too, so the axes' changes needn't add up to the volume's.", "The remaining notes are on the crystal's structure and ground state.", "r²SCAN puts Cu's and Ag's filled d levels too high, so such a compound's gap is typically 0.8 to 1.5 eV too narrow, and can close."], "caution": "Some of these results are doubtful; see the notes after them.", "values": {"highest_mode_slope_cm-1_per_GPa": 2.4, "highest_mode_gruneisen_parameter": 0.05, "least_gruneisen_parameter_of_modes_from_50_cm-1": -0.1, "modes": [{"frequency_cm-1": 38, "symmetry": "Bg", "allowed_in": "Raman", "gruneisen_parameter": null, "slope_cm-1_per_GPa": null, "kinetic_energy_and_motion": "Ag 98%"}, {"frequency_cm-1": 39, "symmetry": "Au", "allowed_in": "infrared", "gruneisen_parameter": null, "slope_cm-1_per_GPa": null, "kinetic_energy_and_motion": "Ag 89%"}, {"frequency_cm-1": 41, "symmetry": "Ag", "allowed_in": "Raman", "gruneisen_parameter": null, "slope_cm-1_per_GPa": null, "kinetic_energy_and_motion": "Ag 99%"}, {"frequency_cm-1": 65, "symmetry": "Au", "allowed_in": "infrared", "gruneisen_parameter": 1.0, "slope_cm-1_per_GPa": 2.0, "kinetic_energy_and_motion": "Ag 97%"}, {"frequency_cm-1": 66, "symmetry": "Bu", "allowed_in": "infrared", "gruneisen_parameter": 0.9, "slope_cm-1_per_GPa": 1.9, "kinetic_energy_and_motion": "O 42%, Ag 42%, C 17%; shifts C₂O₄ groups"}, {"frequency_cm-1": 79, "symmetry": "Bu", "allowed_in": "infrared", "gruneisen_parameter": 0.8, "slope_cm-1_per_GPa": 1.9, "kinetic_energy_and_motion": "Ag 56%, O 31%"}, {"frequency_cm-1": 87, "symmetry": "Ag", "allowed_in": "Raman", "gruneisen_parameter": -0.1, "slope_cm-1_per_GPa": -0.2, "kinetic_energy_and_motion": "Ag 77%, O 22%"}, {"frequency_cm-1": 88, "symmetry": "Au", "allowed_in": "infrared", "gruneisen_parameter": 1.0, "slope_cm-1_per_GPa": 2.7, "kinetic_energy_and_motion": "O 63%, C 25%; shifts C₂O₄ groups"}, {"frequency_cm-1": 103, "symmetry": "Bg", "allowed_in": "Raman", "gruneisen_parameter": 2.6, "slope_cm-1_per_GPa": 8.4, "kinetic_energy_and_motion": "O 79%, Ag 21%; turns C₂O₄ groups"}, {"frequency_cm-1": 115, "symmetry": "Ag", "allowed_in": "Raman", "gruneisen_parameter": 1.5, "slope_cm-1_per_GPa": 5.5, "kinetic_energy_and_motion": "Ag 56%, O 43%"}, {"frequency_cm-1": 115, "symmetry": "Au", "allowed_in": "infrared", "gruneisen_parameter": 3.3, "slope_cm-1_per_GPa": 11.9, "kinetic_energy_and_motion": "O 98%; bends C₂O₄ groups"}, {"frequency_cm-1": 120, "symmetry": "Bg", "allowed_in": "Raman", "gruneisen_parameter": 0.9, "slope_cm-1_per_GPa": 3.4, "kinetic_energy_and_motion": "Ag 83%, O 17%"}, {"frequency_cm-1": 127, "symmetry": "Ag", "allowed_in": "Raman", "gruneisen_parameter": 1.9, "slope_cm-1_per_GPa": 7.5, "kinetic_energy_and_motion": "O 54%, Ag 44%; turns C₂O₄ groups"}, {"frequency_cm-1": 131, "symmetry": "Bu", "allowed_in": "infrared", "gruneisen_parameter": 2.3, "slope_cm-1_per_GPa": 9.6, "kinetic_energy_and_motion": "O 77%"}, {"frequency_cm-1": 141, "symmetry": "Bg", "allowed_in": "Raman", "gruneisen_parameter": 1.1, "slope_cm-1_per_GPa": 5.0, "kinetic_energy_and_motion": "Ag 69%, O 29%"}, {"frequency_cm-1": 143, "symmetry": "Bu", "allowed_in": "infrared", "gruneisen_parameter": 1.8, "slope_cm-1_per_GPa": 8.3, "kinetic_energy_and_motion": "O 73%, Ag 16%"}, {"frequency_cm-1": 150, "symmetry": "Ag", "allowed_in": "Raman", "gruneisen_parameter": 1.7, "slope_cm-1_per_GPa": 7.8, "kinetic_energy_and_motion": "O 90%; turns C₂O₄ groups"}, {"frequency_cm-1": 171, "symmetry": "Bg", "allowed_in": "Raman", "gruneisen_parameter": 1.55, "slope_cm-1_per_GPa": 8.3, "kinetic_energy_and_motion": "O 77%; turns C₂O₄ groups"}, {"frequency_cm-1": 194, "symmetry": "Bg", "allowed_in": "Raman", "gruneisen_parameter": 0.2, "slope_cm-1_per_GPa": 1.2, "kinetic_energy_and_motion": "O 77%; turns C₂O₄ groups"}, {"frequency_cm-1": 198, "symmetry": "Au", "allowed_in": "infrared", "gruneisen_parameter": 1.22, "slope_cm-1_per_GPa": 7.6, "kinetic_energy_and_motion": "O 71%, C 26%; shifts C₂O₄ groups"}, {"frequency_cm-1": 211, "symmetry": "Ag", "allowed_in": "Raman", "gruneisen_parameter": 0.45, "slope_cm-1_per_GPa": 3.0, "kinetic_energy_and_motion": "O 70%, Ag 22%; turns C₂O₄ groups"}, {"frequency_cm-1": 260, "symmetry": "Bu", "allowed_in": "infrared", "gruneisen_parameter": 0.19, "slope_cm-1_per_GPa": 1.6, "kinetic_energy_and_motion": "O 52%, Ag 29%, C 18%; shifts C₂O₄ groups"}, {"frequency_cm-1": 269, "symmetry": "Au", "allowed_in": "infrared", "gruneisen_parameter": 0.23, "slope_cm-1_per_GPa": 2.0, "kinetic_energy_and_motion": "O 53%, Ag 27%, C 20%; shifts C₂O₄ groups"}, {"frequency_cm-1": 402, "symmetry": "Au", "allowed_in": "infrared", "gruneisen_parameter": 0.15, "slope_cm-1_per_GPa": 1.9, "kinetic_energy_and_motion": "O 96%; bends C₂O₄ groups"}, {"frequency_cm-1": 410, "symmetry": "Bu", "allowed_in": "infrared", "gruneisen_parameter": 0.17, "slope_cm-1_per_GPa": 2.2, "kinetic_energy_and_motion": "O 96%; bends C₂O₄ groups"}, {"frequency_cm-1": 518, "symmetry": "Ag", "allowed_in": "Raman", "gruneisen_parameter": 0.18, "slope_cm-1_per_GPa": 3.0, "kinetic_energy_and_motion": "O 91%; bends C₂O₄ groups"}, {"frequency_cm-1": 522, "symmetry": "Bu", "allowed_in": "infrared", "gruneisen_parameter": 0.13, "slope_cm-1_per_GPa": 2.2, "kinetic_energy_and_motion": "C 71%, O 29%; bends C₂O₄ groups"}, {"frequency_cm-1": 522, "symmetry": "Au", "allowed_in": "infrared", "gruneisen_parameter": 0.13, "slope_cm-1_per_GPa": 2.2, "kinetic_energy_and_motion": "C 71%, O 29%; bends C₂O₄ groups"}, {"frequency_cm-1": 531, "symmetry": "Bg", "allowed_in": "Raman", "gruneisen_parameter": 0.2, "slope_cm-1_per_GPa": 3.4, "kinetic_energy_and_motion": "O 91%; bends C₂O₄ groups"}, {"frequency_cm-1": 599, "symmetry": "Ag", "allowed_in": "Raman", "gruneisen_parameter": 0.12, "slope_cm-1_per_GPa": 2.3, "kinetic_energy_and_motion": "O 84%; bends C₂O₄ groups"}, {"frequency_cm-1": 607, "symmetry": "Bg", "allowed_in": "Raman", "gruneisen_parameter": 0.16, "slope_cm-1_per_GPa": 3.1, "kinetic_energy_and_motion": "O 83%, C 16%; bends C₂O₄ groups"}, {"frequency_cm-1": 775, "symmetry": "Au", "allowed_in": "infrared", "gruneisen_parameter": 0.05, "slope_cm-1_per_GPa": 1.2, "kinetic_energy_and_motion": "O 72%, C 28%; bends C₂O₄ groups"}, {"frequency_cm-1": 778, "symmetry": "Bu", "allowed_in": "infrared", "gruneisen_parameter": 0.07, "slope_cm-1_per_GPa": 1.6, "kinetic_energy_and_motion": "O 72%, C 28%; bends C₂O₄ groups"}, {"frequency_cm-1": 838, "symmetry": "Bg", "allowed_in": "Raman", "gruneisen_parameter": -0.03, "slope_cm-1_per_GPa": -0.8, "kinetic_energy_and_motion": "C 89%; bends C₂O₄ groups"}, {"frequency_cm-1": 839, "symmetry": "Ag", "allowed_in": "Raman", "gruneisen_parameter": -0.03, "slope_cm-1_per_GPa": -0.8, "kinetic_energy_and_motion": "C 89%; bends C₂O₄ groups"}, {"frequency_cm-1": 901, "symmetry": "Bg", "allowed_in": "Raman", "gruneisen_parameter": 0.13, "slope_cm-1_per_GPa": 3.6, "kinetic_energy_and_motion": "O 72%, C 28%; stretches C–C"}, {"frequency_cm-1": 905, "symmetry": "Ag", "allowed_in": "Raman", "gruneisen_parameter": 0.14, "slope_cm-1_per_GPa": 4.1, "kinetic_energy_and_motion": "O 71%, C 29%; stretches C–C"}, {"frequency_cm-1": 1327, "symmetry": "Au", "allowed_in": "infrared", "gruneisen_parameter": 0.08, "slope_cm-1_per_GPa": 3.2, "kinetic_energy_and_motion": "O 56%, C 44%; stretches C–O symmetrically"}, {"frequency_cm-1": 1338, "symmetry": "Bu", "allowed_in": "infrared", "gruneisen_parameter": 0.1, "slope_cm-1_per_GPa": 4.1, "kinetic_energy_and_motion": "O 56%, C 44%; stretches C–O symmetrically"}, {"frequency_cm-1": 1407, "symmetry": "Bg", "allowed_in": "Raman", "gruneisen_parameter": 0.12, "slope_cm-1_per_GPa": 5.5, "kinetic_energy_and_motion": "C 63%, O 37%; stretches C–O symmetrically"}, {"frequency_cm-1": 1408, "symmetry": "Ag", "allowed_in": "Raman", "gruneisen_parameter": 0.13, "slope_cm-1_per_GPa": 5.7, "kinetic_energy_and_motion": "C 62%, O 38%; stretches C–O symmetrically"}, {"frequency_cm-1": 1576, "symmetry": "Bu", "allowed_in": "infrared", "gruneisen_parameter": 0.05, "slope_cm-1_per_GPa": 2.6, "kinetic_energy_and_motion": "C 70%, O 30%; stretches C–O antisymmetrically"}, {"frequency_cm-1": 1578, "symmetry": "Ag", "allowed_in": "Raman", "gruneisen_parameter": 0.07, "slope_cm-1_per_GPa": 3.4, "kinetic_energy_and_motion": "C 76%, O 24%; stretches C–O antisymmetrically"}, {"frequency_cm-1": 1606, "symmetry": "Bg", "allowed_in": "Raman", "gruneisen_parameter": 0.1, "slope_cm-1_per_GPa": 5.2, "kinetic_energy_and_motion": "C 74%, O 26%; stretches C–O antisymmetrically"}, {"frequency_cm-1": 1653, "symmetry": "Au", "allowed_in": "infrared", "gruneisen_parameter": 0.05, "slope_cm-1_per_GPa": 2.4, "kinetic_energy_and_motion": "C 69%, O 31%; stretches C–O antisymmetrically"}], "bulk_modulus_GPa": 32, "percent_change_of_axes_for_1_percent_of_volume": {"a": 1.07, "b": -0.29, "c": 0.37}}, "structure": {"cell": {"a": 3.348, "b": 6.308, "c": 9.456, "beta": 103.18}, "sites": [["Ag", "4e", 0.1341, 0.0047, 0.1529], ["C", "4e", 0.4024, 0.6114, 0.0027], ["O", "4e", 0.1561, 0.6724, 0.8891], ["O", "4e", 0.497, 0.2119, 0.3801]], "relaxed_in": "r²SCAN", "starting_structure": "a measured one from the Crystallography Open Database"}, "ground_state": {"method": "r²SCAN", "program": "dft", "energy_above_hull_meV_per_atom": 186, "magnetic_order": "none"}, "notes_on_the_results": {"notes": ["In its harmonic spectrum, by frozen waves, a mode at Γ or on the zone's boundary is too soft, beside the calculation's noise, to be sure of its frequency or that it's real."]}, "run_times": {"this_property": ["r²SCAN relaxation in a fixed cell, 7 runs (16 atoms, 192 k-points): from 13 s (2 steps) to 21 s (6 steps) on 16 vCPUs (AMD EPYC), summing to 2.1 min.", "r²SCAN DFPT Γ-point phonons with their ground state, 3 runs (16 atoms, 72 k-points): 32 to 36 s each on 16 vCPUs (AMD EPYC), summing to 1.7 min.", "Together these used 61 vCPU-minutes."]}}